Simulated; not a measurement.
{"series": "Al(CH3)2* → Al(CH3)* + CH3* on RhAl(110)", "what_changes": "the layer that covers the face", "about": "These values are gathered from the members' own records, and the series may have further members that aren't given here. A pair of members is compared in the methods that have both. The methods disagree on it if two put it in opposite orders, each by more than any stated margin, and it's otherwise too close to tell if one is within that margin. Signs are counted likewise. A percentage is null where the mean size is within the margin. Agreement between methods doesn't show that they're right.", "quantities": [{"quantity": "the top above the reactants, in eV", "methods_and_checks": ["Plane-wave PAW DFT. rev-vdW-DF2 made the structures and vibrations, from starts that learned potentials proposed, and r²SCAN+rVV10, optB88-vdW and RPBE are single points on those structures. optB88-vdW is close kin to rev-vdW-DF2, so their agreement shows little. RPBE has no dispersion, so it binds large fragments too weakly, to the slab and to each other. A star marks what is adsorbed. Energies are electronic, with no zero-point energy unless they say so. PET-MAD ran with D3 dispersion. A covered cell keeps its whole layer, and no barrier to getting through that is counted. Against 15 barriers of small molecules on Ru, Rh, Ir and NiAl, derived from measurements (three are those of functionals that match molecular beams, one of them RPBE), the mean absolute error was 0.41 eV (46% of the mean size) in rev-vdW-DF2, 0.50 (55%) in r²SCAN+rVV10, 0.35 (39%) in optB88-vdW and 0.16 (18%) in RPBE. On average rev-vdW-DF2 put the 7 from the gas 0.56 eV (77%) too low, the 5 splittings on the surface 0.29 eV (31%) too low and the 3 recombinations 0.28 eV (22%) too high. In rev-vdW-DF2, 29 differences between them of over 0.2 eV (0.87 on average) were 58% off, and 86% had the right sign. So rev-vdW-DF2 missed our pass mark (0.2 eV and 25%, with differences under 50% off and 85% right in sign). RPBE met it. Trends between faces are barely tested. No measured case had a halogen, a precursor or a large ligand, or was on Mo or a silicide. That check is of clean faces. Among spectators only two values were checked, water's binding among O on Ru and CO's barrier to burning among O on Rh (with 0.44 of a layer, against the measured 0.5), and the mean absolute error was 0.18 eV (20% of the mean size) in rev-vdW-DF2, 0.33 (37%) in r²SCAN+rVV10, 0.18 (21%) in optB88-vdW and 0.27 (30%) in RPBE. These are too few for a pass."], "members": [{"member": "none", "r²SCAN+rVV10": 0.29, "optB88-vdW": 0.2}, {"member": "C*, 9 in the cell, or 8.9 a nm²", "note": "On the lowest proposed path DFT found no saddle, and its products relaxed straight back to the reactants. The path may rise further, so the barrier is a lower bound for it. Its own record lists doubts. ", "rev-vdW-DF2": 0.36, "r²SCAN+rVV10": 0.48, "optB88-vdW": 0.28, "RPBE": 0.21}, {"member": "Al*, 10 in the cell, or 9.9 a nm²", "note": "The saddle's mode hardly changes the reacting Al–C distance, so it's mainly another motion, such as a turn, a slide or an approach to the slab.", "rev-vdW-DF2": 0.01, "r²SCAN+rVV10": 0.01, "optB88-vdW": 0.02, "RPBE": 0.02}]}]}